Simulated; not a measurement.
{"formula": "Hf3Mn2Cu", "space_group": "P4/mmm", "property": "magnetic ordering temperature, exchange couplings and magnons", "method": {"name": "r²SCAN linear response, with a classical Monte Carlo", "program": "The DFT code and UppASD 6.0.2"}, "notes": ["The spins are turned slightly, with all the electrons free to relax, and the energy is mapped on E = −Σ J e·e over pairs of unit vectors, so a positive J favours parallel spins.", "The Curie–Weiss temperature is much rougher than an ordering temperature, and can have the wrong sign where couplings compete.", "A coupling's neighbours are the number of such pairs that an atom of its first site has, on average.", "An element's sites are numbered as they come in the structure.", "The values leave out spin–orbit coupling.", "The remaining notes are on the crystal's structure and ground state.", "r²SCAN can give a metal moments that are too large, or that the real one lacks, and can choose the wrong order.", "r²SCAN's large moments on Mn made several metals' volumes over 5% too large in our tests."], "structure": {"cell": {"a": 3.193, "c": 10.336}, "sites": [["Hf", "1a", 0, 0, 0], ["Hf", "2g", 0, 0, 0.3395], ["Mn", "2h", 0.5, 0.5, 0.1729], ["Cu", "1d", 0.5, 0.5, 0.5]], "relaxed_in": "r²SCAN", "starting_structure": "a calculated one from the Alexandria database"}, "values": {"curie_temperature_K": 993, "mean_field_temperature_K": 1350, "curie_weiss_temperature_K": 1350, "model_keeps_the_order": true, "magnon_bandwidth_meV": 483, "spin_wave_stiffness_meV_Å2": 1020, "exchange_stiffness_pJ_per_m": 18, "mean_spins_with_what_they_induce_μB": {"Mn": 2.27}, "chief_couplings": [{"pair": "Mn–Mn", "distance_Å": 3.19, "neighbours": 4, "J_meV": 62.7}, {"pair": "Mn–Mn", "distance_Å": 3.57, "neighbours": 1, "J_meV": 39.0}, {"pair": "Mn–Mn", "distance_Å": 4.52, "neighbours": 4, "J_meV": 1.5}, {"pair": "Mn–Mn", "distance_Å": 5.76, "neighbours": 4, "J_meV": -9.2}, {"pair": "Mn–Mn", "distance_Å": 6.39, "neighbours": 4, "J_meV": 14.9}, {"pair": "Mn–Mn", "distance_Å": 7.14, "neighbours": 8, "J_meV": -1.0}, {"pair": "Mn–Mn", "distance_Å": 7.48, "neighbours": 4, "J_meV": 1.8}]}, "ground_state": {"method": "r²SCAN", "program": "dft", "energy_above_hull_meV_per_atom": 111, "magnetic_order": "ferromagnetic"}, "notes_on_the_results": {"notes": ["In this calculation it is a metal. The moments on Hf1 (0.65 μB) and Hf2 (0.54 μB) count as induced, and not as spins. Induced moments are by Hirshfeld's partitioning.", "All of one atom's couplings add up to: Mn +350 meV. The model fades them out between 12 and 24 Å, and each sum is of the faded ones, though the chief couplings are given whole.", "In the model this order is stable against every small turn, so no spiral, canting or other order lies lower.", "The magnons are from linear spin-wave theory without anisotropy. Their stiffness is the geometric mean of three principal values that run from 730 to 1200 meV Å². The higher magnons would be broadened by the electrons' spin flips.", "The response is on a k-mesh of 972 points, with a smearing of 0.1 eV.", "A metal's distant couplings converge slowly. In our test on 142 metals of up to 16 atoms, by the force theorem, a k-mesh 1.5 times as fine, with the couplings faded out by 36 Å, changed the mean-field temperature by a median 1%. It changed those stiffnesses and magnon speeds that we would give as values by a median 3%, and one in ten by over 14%, and it reversed the order's stability against small turns in 9 of the metals."]}, "run_times": {"this_property": ["r²SCAN single point (6 atoms, 144 k-points, spin-polarised, light settings): 17 s on 4 vCPUs (Intel Xeon).", "r²SCAN single point with exchange couplings (6 atoms, 972 k-points, spin-polarised): 21 min on 4 vCPUs (Intel Xeon).", "UppASD, classical Heisenberg Monte Carlo temperature scan with the model's ground state and spin waves (2 spins and 1,104 couplings per cell, supercells of some thousands of spins): 3.8 min on 4 vCPUs (AMD EPYC).", "Together these used 1.7 vCPU-hours."]}}